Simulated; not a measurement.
{"formula": "Tl2Ce2PaS6", "space_group": "C2/m", "property": "relaxed structure and formation energy", "method": {"name": "r²SCAN+rVV10", "program": "dft", "known_error": "On compounds of Pa to Cm in our tests, with or without rVV10, it missed over 50 measured formation enthalpies by 0.07 to 0.08 eV per atom and 147 volumes by 2.2% on average. Its competing phases and elements may have used any of our builds. Put on one zero, their energies agreed within 0.13 meV per atom in nine of ten, but about one magnetic run in fifty ended in another state."}, "notes": ["A learned potential took the relaxation's first steps, and DFT finished it. No distortion of lower symmetry was looked for, except any that an order of spins or orbitals brings, so the crystal may be unstable against one.", "The values with spin–orbit coupling rest on a further run, with no atom moved and the spins started along c. All the others leave it out. With Pa to Cm we haven't tested the coupling's effect on the formation energy against measurement, and it can differ much between functionals and between programs.", "The hull is built from a list of measured and predicted phases of these elements, in the same method. Most of those were relaxed by a learned potential and then loosely by DFT, which in a few left the potential's cell as it was.", "In our tests the cohesive energies of Th to Cm missed by up to 1 eV per atom.", "Without spin–orbit coupling, which lowers free atoms of Tl, Pb, Bi and Po, the cohesive energy is too high.", "A label such as S1 counts that element's sites, in the structure's order.", "The formation energy is relative to hcp Tl, fcc Ce, tetragonal Pa and orthorhombic S₈.", "Our list of phases has no other structure of this formula, so none was compared.", "Few compounds of Pa have been made, so a missing competing phase is likelier than usual.", "r²SCAN leaves the 4f electron of trivalent Ce at the Fermi level, which can make an insulator a metal. A partly filled 4f shell has several states in r²SCAN, and a calculation can end in one that is up to 0.1 eV per atom above the lowest.", "A partly filled 5f shell has several states in r²SCAN, and a calculation can end in one that is up to 0.1 eV per atom above the lowest, with another gap and another ranking of the magnetic orders.", "The moments on protactinium are the spins alone, without the orbital moment, which opposes the spin and is usually as large or larger. The real moments on protactinium, and their order, may be quite different, or they may vanish.", "Protactinium has no stable isotope, so this crystal is radioactive.", "Its two gaps alone don't show whether spin–orbit coupling has inverted the bands.", "With spin–orbit coupling a gap in r²SCAN+rVV10 is usually too narrow, unless the bands are inverted, so it needn't be nearer the real one than the gap without.", "r²SCAN+rVV10 can choose the wrong magnetic order, or give one to a crystal that really has none.", "The moment on Ce is the spin alone, without the orbital moment, which opposes the spin and is usually larger."], "caution": "Some of these results are doubtful; see the notes after them.", "values": {"formation_energy_eV_per_atom": -1.704, "energy_above_hull_meV_per_atom": 71, "cohesive_energy_eV_per_atom": 5.22, "band_gap_eV": 0.48, "gap_is_direct": true, "least_direct_gap_eV": 0.48, "density_g_per_cm3": 5.59, "volume_Å3_per_atom": 30.03, "magnetic_order": "ferromagnetic", "kind_of_order_is_decided_in_this_method": false, "net_moment_μB_per_formula_unit": 3.0, "formation_energy_with_spin_orbit_eV_per_atom": -1.684, "band_gap_with_spin_orbit_eV": 0.3, "dimensions_of_bonding": 3, "is_polar": false, "nearest_neighbours_Å": {"Pa–S": 2.73, "Ce–S": 2.85, "Tl–S": 3.21}, "neighbours": {"Tl": "6 S (2 at 3.21, 2 at 3.23 and 2 at 3.30 Å) [TlS₆ octahedron, angles 76 to 102°]", "Ce": "6 S (2 at 2.85 and 4 at 2.87 Å) [CeS₆ octahedron, angles 82 to 97°]", "Pa": "6 S (2 at 2.73 and 4 at 2.74 Å) [PaS₆ octahedron, angles 86 to 94°]", "S1": "1 Pa at 2.73 Å, 2 Ce at 2.87 Å and 2 Tl at 3.21 Å", "S2": "1 Pa at 2.74 Å, 2 Ce at 2.85 and 2.87 Å and 2 Tl at 3.23 and 3.30 Å"}, "lowest_mixture_of_other_formulas": [{"formula": "Ce2PaS5", "space_group": "Pnma", "share_of_atoms": 0.485, "formation_energy_eV_per_atom": -2.277, "structure_is_by_analogy": true}, {"formula": "Tl4PaS4", "space_group": "C2/m", "share_of_atoms": 0.273, "formation_energy_eV_per_atom": -0.97, "structure_is_by_analogy": true}, {"formula": "TlCeS2", "space_group": "R-3m", "share_of_atoms": 0.242, "formation_energy_eV_per_atom": -1.677, "structure_is_by_analogy": true}], "energy_above_that_mixture_meV_per_atom": 71}, "structure": {"cell": {"a": 7.221, "b": 12.455, "c": 7.737, "beta": 108.28}, "sites": [["Tl", "4g", 0, 0.1689, 0], ["Ce", "4h", 0, 0.3343, 0.5], ["Pa", "2c", 0, 0, 0.5], ["S", "4i", 0.2484, 0, 0.2963], ["S", "8j", 0.2262, 0.1615, 0.6997]], "relaxed_in": "r²SCAN+rVV10", "before_relaxation": {"source": "a calculated one from the Alexandria database", "space_group": "C2/m", "cell": {"a": 7.18, "b": 12.37, "c": 7.899, "beta": 107.77}, "sites": [["Tl", "4g", 0, 0.1683, 0], ["Ce", "4h", 0, 0.3347, 0.5], ["Pa", "2c", 0, 0, 0.5], ["S", "4i", 0.2485, 0, 0.3017], ["S", "8j", 0.2236, 0.1612, 0.6941]]}}, "notes_on_the_results": {"notes": ["Through its 6 S, Tl shares edges with 3 Tl, 4 Ce and 2 Pa, and corners with 4 Ce and 2 Pa. Through its 6 S, Ce shares edges with 4 Tl, 3 Ce and 3 Pa, and corners with 4 Tl. Through its 6 S, Pa shares edges with 4 Tl and 6 Ce, and corners with 4 Tl.", "The magnetic order is undecided, since the lowest states are too close to rank with confidence.", "The band gap is direct, at the zone-boundary point k = (0, 0, 0.5). Both edges of the gap belong to the majority spin. The valence bands are as high at Γ, to within 0.01 eV. r²SCAN puts the filled 5f levels of protactinium too high and the empty ones too low, so the real gap may be much wider than r²SCAN's. Here k is in the reciprocal axes of the conventional cell."]}, "run_times": {"relaxation_and_ground_state": ["The learned potential PET-MAD, first guess at the structure, which DFT may not use (11 atoms): 10 s on 4 vCPUs (Intel Xeon).", "r²SCAN+rVV10 single point (11 atoms, 30 k-points, spin-polarised): 2.4 min on 4 vCPUs (Intel Xeon).", "r²SCAN+rVV10 single point, 11 runs (spin-polarised): from 24 s (11 atoms, 63 k-points, light settings) to 2.3 min (11 atoms, 192 k-points) on 16 vCPUs (Intel Xeon), summing to 12 min.", "r²SCAN+rVV10 relaxation, 5 runs (spin-polarised): from 2.3 min (11 atoms, 120 k-points, 2 steps) to 6.4 min (22 atoms, 60 k-points, 2 steps) on 16 vCPUs (Intel Xeon), summing to 21 min.", "r²SCAN+rVV10 single point (11 atoms, 63 k-points, light settings): 12 s on 4 vCPUs (Intel Xeon).", "r²SCAN+rVV10 single point, 2 runs (22 atoms, 32 k-points, spin-polarised, light settings): 21 to 27 s each on 16 vCPUs (Intel Xeon).", "r²SCAN+rVV10 single point with band energies, 4 runs (11 atoms, spin-polarised): from 1.7 min (32 k-points, bands at 17 k-points) to 3.9 min (120 k-points, bands at 31 k-points) on 16 vCPUs (Intel Xeon), summing to 10 min.", "r²SCAN+rVV10+SOC single point with band energies, 2 runs (11 atoms, 32 k-points): 3.3 min (bands at 17 k-points) and 7.5 min (with a search for the band edges over many further k-points) on 16 vCPUs (Intel Xeon).", "Together these used 15 vCPU-hours."]}}